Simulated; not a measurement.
{"formula": "BaMoF5", "space_group": "C2/c", "property": "lattice thermal conductivity", "of": {"temperature_K": 600}, "method": {"name": "the phonons' Boltzmann equation by relaxation times, with three-phonon and isotope scattering but none by spins, and wave-like tunnelling between branches, on forces from r²SCAN+U", "program": "The DFT code and phono3py 4.13, with our own scripts for the force constants", "known_error": "In our tests near 300 K, some in PBEsol, crystals that were too anharmonic for this method or had imaginary modes came out at 0.3 to 4 times the measured value."}, "notes": ["The crystal is taken as perfectly ordered, and any mixing of its elements on one kind of site, as in a solid solution, would usually lower the conductivity, and greatly if their masses differ widely.", "The forces are those of the antiferromagnetic state that was calculated, at 0 K. Heat that the spins carry is left out, and so is their scattering of phonons. That scattering would lower the lattice's part, above all where the spins are disordered. In our test at 300 K, MnF₂, MnO and MnTe, and NiO and Fe₂O₃ with a U, came out at 0.7 to 1.4 times their measured conductivities, but Cr₂O₃ at 3.4 times.", "An element's sites are numbered in the order in which the structure lists them.", "Wavevectors q are in the reciprocal axes of the conventional cell.", "The remaining notes are on the crystal's structure and ground state.", "The gap in r²SCAN+U may be too narrow, but a U on Mo or W can also open a gap in a crystal that is really a metal.", "r²SCAN+U can choose the wrong magnetic order, or give one to a crystal that really has none."], "caution": "Some of these results are doubtful; see the notes after them.", "values": {"conductivity_W_per_m_K": null}, "structure": {"cell": {"a": 10.001, "b": 7.269, "c": 8.281, "beta": 114.44}, "sites": [["Ba", "4e", 0, 0.4558, 0.25], ["Mo", "4a", 0, 0, 0], ["F", "4e", 0, 0.067, 0.25], ["F", "8f", 0.0095, 0.2823, 0.9725], ["F", "8f", 0.2225, 0.019, 0.6128]], "relaxed_in": "r²SCAN+U (U = 2.7 eV on Mo)", "starting_structure": "a calculated one from the Alexandria database"}, "ground_state": {"method": "r²SCAN+U", "program": "dft", "energy_above_hull_meV_per_atom": 45, "magnetic_order": "antiferromagnetic"}, "notes_on_the_results": {"notes": ["The conductivity isn't settled, since the fitted force constants give imaginary phonons, among them one of 14i cm⁻¹ at q = (2/3, 0, −1/3) (in the Brillouin zone of C2/c), with 53% of its kinetic energy on F (35% on F3 and 11% on F1), 28% on Ba and 18% on Mo, so the crystal may be unstable at 0 K in this method, though the error from the fit or the k-points can be as large in a soft mode.", "With the imaginary modes simply left out, phono3py gives 0.82 W/(m K) at 600 K, as a mean over directions, with principal values from 0.60 to 0.94. That is by relaxation times and tunnelling, and without four-phonon scattering. It may be far off, and counts as no value. In our test in DFT, five real crystals with modes of up to 110i cm⁻¹ came out at 0.3 to 1.9 times their measured conductivities.", "Its harmonic spectrum, by frozen waves, leaves it unsettled whether any mode is imaginary. The lowest came out at 12i cm⁻¹ at q = (2/3, 0, −1/3).", "The remaining notes are on the crystal's structure and ground state.", "The crystal lies 45 meV per atom above another structure of this formula, one built by analogy with a form of BaCrF₅, in space group P2_12_12_1."]}, "run_times": {"this_property": ["Drawing of randomly displaced supercells: 2 s on 4 vCPUs (AMD EPYC).", "r²SCAN+U single point, 104 runs (spin-polarised): from 9 s (56 atoms, 2 k-points) to 34 s (70 atoms, 2×2×2 k-mesh) on 16 vCPUs, summing to 30 min.", "PBEsol+U single point (14 atoms, 45 k-points, spin-polarised): 14 s on 4 vCPUs (AMD EPYC).", "PBEsol+U single point (14 atoms, 144 k-points, spin-polarised): 13 s on 16 vCPUs (AMD EPYC).", "PBEsol+U relaxation (14 atoms, 45 k-points, spin-polarised, 5 steps): 10 s on 16 vCPUs (AMD EPYC).", "PBEsol+U single point with band energies, 2 runs (14 atoms, 144 k-points, spin-polarised): 23 s (bands at 52 k-points) and 26 s (bands at 179 k-points) on 16 vCPUs (AMD EPYC).", "PBEsol+U DFPT permittivity and Born charges with their ground state (14 atoms, 45 k-points, further k-points of its own for the field's response, spin-polarised): 51 s on 16 vCPUs (AMD EPYC).", "phono3py, harmonic phonons, after a fit of force constants to given forces (14 atoms, 630 q-points): 94 s on 16 vCPUs (AMD EPYC).", "phono3py, phonon Boltzmann transport by relaxation times with three-phonon scattering, after a fit of force constants to given forces (14 atoms, 630 q-points): 5.8 min on 16 vCPUs (AMD EPYC).", "Together these used 11 vCPU-hours."]}}